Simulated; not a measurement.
{"formula": "Si7C", "space_group": "P-43m", "property": "dielectric response", "method": {"name": "r²SCAN perturbation theory, at 0 K", "program": "dft", "known_error": "In our tests against measurements, in r²SCAN, electronic permittivities were typically 5% off (81 crystals)."}, "notes": ["HSE06, or a U, can also open a gap in a crystal that is really a metal, and an insulator's response then doesn't apply to it."], "caution": "Some of these results are doubtful; see the notes after them.", "structure": {"cell": {"a": 5.172}, "sites": [["Si", "3c", 0, 0.5, 0.5], ["Si", "4e", 0.2249, 0.2249, 0.2249], ["C", "1a", 0, 0, 0]], "relaxed_in": "r²SCAN", "starting_structure": "an ordered model of a disordered alloy, made by putting other elements into a structure from the Materials Project or the Crystallography Open Database and relaxing it with the learned potential PET-OMat"}, "values": {"static_permittivity": null, "electronic_permittivity": null, "ionic_permittivity": null, "refractive_index": null, "principal_refractive_indices": null, "birefringence": null, "reflectance_below_the_gap": null, "electronic_polarisability_Å3_per_formula_unit": null, "static_permittivity_tensor": null, "electronic_permittivity_tensor": null, "born_charges_e": null, "infrared_active_frequencies_cm-1": null, "permittivity_that_each_adds": null, "other_optical_frequencies_cm-1": null, "highest_polar_longitudinal_frequency_cm-1": null}, "ground_state": {"method": "r²SCAN", "program": "dft", "energy_above_hull_meV_per_atom": 261, "magnetic_order": "none"}, "notes_on_the_results": {"notes": ["No permittivity is given. In r²SCAN the crystal has no gap, so it screens a steady field completely.", "The crystal has no gap in r²SCAN, and a separate run found one of 0.21 eV in HSE06."]}}